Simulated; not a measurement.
{"formula": "CaLa14Al", "space_group": "P4/mmm", "property": "orbital make-up of the electronic states", "method": {"name": "r²SCAN, with Löwdin's projections of the states", "program": "our DFT code", "known_error": "In our tests on 61 crystals, our DFT code and VASP agreed within 0.05 eV on a centre and 1 point on a share nine times in ten, but another choice of orbitals often changes a share by 10 to 60% of itself, and typically moves a centre by 0.1 eV, or by 0.3 for an early metal's d and 0.7 for a metal's p."}, "notes": ["Our DFT code projects the states on free atoms' orbitals, made orthogonal by Löwdin's method, and our own script averages over energy, so counts and shares are approximate."], "caution": "The crystal's structure or ground state is in some doubt; see the notes after the results.", "values": {"filled_shells": null, "shares_at_the_fermi_level_percent": null}, "structure": {"cell": {"a": 7.463, "c": 10.363}, "sites": [["Ca", "1a", 0, 0, 0], ["La", "1b", 0, 0, 0.5], ["La", "1d", 0.5, 0.5, 0.5], ["La", "2e", 0, 0.5, 0.5], ["La", "2f", 0, 0.5, 0], ["La", "8r", 0.265, 0.265, 0.2447], ["Al", "1c", 0.5, 0.5, 0]], "relaxed_in": "r²SCAN", "starting_structure": "a calculated one from the Alexandria database"}, "ground_state": {"method": "r²SCAN", "program": "our DFT code", "energy_above_hull_meV_per_atom": 44, "magnetic_order": "antiferromagnetic"}, "notes_on_the_results": {"notes": ["A run for this analysis departs from the ground state's: a moment differs by 0.54 μB. So one of the two isn't converged, or they are in different states. For that reason its figures, which follow, don't count as the crystal's values. Filled states per atom, of the shells that this analysis covers, with their centre, and in brackets their mean energies around the 10% and the 90% mark: La 5d, 2.3 electrons at −0.87 eV (−1.74 to −0.18); La 4f, 0.1 electrons at −0.56 eV (−1.34 to −0.08); Al 3p, 2.1 electrons at −1.25 eV (−1.97 to −0.34). Energies are from the Fermi level, and states are counted down to −12 eV, or −17 for La 5d and Al 3p. A shell may have gaps between its marks, and a little weight in a distant band can pull either one far out. The d shell of La is wide enough to take in part of its neighbours' states, so its count can be too high. The f shell of La is empty in the free atom, so what is counted in it is mixed in from other states, and depends much on the projection.", "A run for this analysis departs from the ground state's: a moment differs by 0.54 μB. So one of the two isn't converged, or they are in different states. For that reason its figures, which follow, don't count as the crystal's values. States at the Fermi level, per eV and per atom of each element: Ca 3d 0.413, La 5d 1.098, La 4f 0.112 and Al 3p 0.653. So the states there are 2% Ca 3d, 77% La 5d, 8% La 4f, 3% Al 3p and 9% in other orbitals. The d shell of La is wide enough to take in part of its neighbours' states, so its share can be too high. The f shell of La is empty in the free atom, so its share depends much on the projection. All the states, of both spins, per eV and atom: 1.244 at the Fermi level. Below it they average 1.462 over 0.3 eV and 1.487 over 1.5 eV, and above it 1.475 and 1.633. Within 1.5 eV of the Fermi level, and averaged over about 0.1 eV, that density is highest (2.05) at +1.20 eV. It is lowest (1.24) at the Fermi level.", "The remaining notes are on the crystal's structure and ground state.", "Only some starts reach its moments, and DFT often gives such a metal moments that the real one lacks, so this one's may not be real."]}, "run_times": {"this_property": ["Our DFT code, r²SCAN single point with density of states, 8 runs (32 atoms, 324-point k-mesh for the density of states, spin-polarised): from 8.8 min (75 k-points) to 22 min (147 k-points) on 16 vCPUs (AMD EPYC), summing to 1.8 h.", "Of these, the runs added for the analysis of the shells (methods run: r²SCAN) used 14 vCPU-hours.", "Of these, the runs added for the analysis of the Fermi level (methods run: r²SCAN) used 15 vCPU-hours.", "A calculation may also rest on runs that weren't added for it."]}}